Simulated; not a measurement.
{"formula": "Cu2CdSiTe4", "space_group": "I-42m", "property": "point defect", "of": {"defect": "Cu on Cd's site"}, "method": {"name": "DD-RSH-CAM supercell at one k-point, with the atoms held where r²SCAN+rVV10 left them after a search in PBEsol, and corrected for its size", "program": "VASP 6.6.1, with our DFT code for the band gap and the permittivities, and pydefect 0.10.1 for the correction", "known_error": "This sort of defect wasn't checked systematically, but donors' levels deeper than 0.1 eV were 0.4 eV from measured ones on average, and anion vacancies' 0.2 eV."}, "notes": ["Charges from +1 to −3 were calculated, in a supercell of 48 atoms whose images lie 11.3 Å apart. There, at one mean-value k-point, away from Γ, VASP relaxed 13 defect structures with PBEsol, and then, with r²SCAN+rVV10, the best at each charge that the defect held. A relaxation stops, often at its first step in the second functional, once it is predicted to gain under 4 meV more in the first or 8 meV in the second, and that gain is counted. One that runs out of steps may have up to 50 meV left. The size correction (after Kumagai and Oba) uses a static permittivity of 12.4 to 12.6 by axis.", "Where Cu has a partly filled d or f shell, its levels are less sure, since its structures and spins are r²SCAN's, and a hybrid too can misplace such a shell.", "Only the nearest neighbours are listed, so longer bonds may be left out.", "A shallow level's depth isn't the hybrid's own, since the model takes its mass and permittivity from the study in r²SCAN.", "The remaining notes are on the crystal's structure and ground state.", "r²SCAN+rVV10 puts Cu's and Ag's filled d levels too high, so such a compound's gap is typically 0.6 to 1.1 eV too narrow, and can close.", "With spin–orbit coupling a gap in r²SCAN+rVV10 is usually too narrow, so it needn't be nearer the real one than the gap without."], "caution": "Some of these results are doubtful; see the notes after them.", "values": {"host_band_gap_eV": 1.51, "stable_charges": [0, -1], "transition_levels": [{"charges": "0/-1", "above_valence_band_eV": 0.04, "below_conduction_band_eV": 1.47, "kind": "shallow acceptor"}]}, "structure": {"cell": {"a": 6.116, "c": 11.785}, "sites": [["Cu", "4d", 0, 0.5, 0.25], ["Cd", "2a", 0, 0, 0], ["Si", "2b", 0, 0, 0.5], ["Te", "8i", 0.2299, 0.2299, 0.3652]], "relaxed_in": "r²SCAN+rVV10", "starting_structure": "a calculated one from the Materials Project"}, "ground_state": {"method": "r²SCAN+rVV10", "program": "our DFT code", "energy_above_hull_meV_per_atom": 8, "magnetic_order": "none"}, "notes_on_the_results": {"notes": ["VASP then ran DD-RSH-CAM on two of the defect's structures and on the perfect cell, with the atoms held. Those are the states that were stable in r²SCAN or might become so, and the hybrid hasn't tested any other charge. The valence-band top is the perfect cell's highest level, moved by r²SCAN's step from its k-point to the true top, and the gap of 1.5 eV is DD-RSH-CAM's by our DFT code. These values leave out spin–orbit coupling, which narrows the ground state's gap by 0.17 eV. DD-RSH-CAM's share of exact exchange falls from 100% at short range to 9% at long range, which is the inverse of the crystal's electronic permittivity, and is half way between at 0.4 Å. In our tests DD-RSH-CAM gives Cu₂O its measured gap, but makes those of CuCl, CuBr and CuI 0.5 to 0.8 eV too wide.", "As the Fermi level rises through the gap, the defect's charge goes from 0 to −1. (0/−1) is shallow: no deeper state of its hole was found, and a hydrogen-like model with a calculated band mass of 0.46 free-electron masses binds it by roughly 0.04 eV. No positive state was found to be stable in the gap.", "Counting from the valence-band top, the study from r²SCAN+rVV10's energies, in HSE06's gap of 1.3 eV, has (0/−1) shallow, about 0.04 eV from the valence-band top by a hydrogen-like model.", "At a charge of −1, it has 4 Te at 2.61 Å, where Cd had 4 Te at 2.83 Å.", "In DD-RSH-CAM some of the charge is in a band at a charge of 0, so that state is left out.", "These further numbers aren't settled. A state at a charge of 0 isn't counted, since some of the charge is in a band. If it is counted, then by DD-RSH-CAM's own states, at 0 and −1, (0/−1) lies 0.21 eV above the valence-band top. The energy of so spread a hole depends on the cell. At its one k-point, the perfect crystal's highest filled level lies 0.15 eV below the valence-band top, and the hole gains up to 0.16 eV by exchange with itself."]}, "run_times": {"this_property": ["Our DFT code, r²SCAN DFPT permittivity and Born charges with their ground state (8 atoms, 200 k-points, further k-points of its own for the field's response): 65 s on 4 vCPUs (AMD EPYC 9R05).", "Our DFT code, RPA@r²SCAN dielectric matrix at one q-point with its ground state (8 atoms, 4 k-points, 920 empty bands, 150 eV screening cutoff): 21 s on 16 vCPUs (AMD EPYC).", "Our DFT code, DD-RSH-CAM single point (8 atoms, 75 k-points): 45 s on 16 vCPUs (AMD EPYC).", "Our DFT code, DD-RSH-CAM's screened stand-in single point with band energies (8 atoms, 75 k-points, bands at 3 k-points): 79 s on 16 vCPUs (AMD EPYC).", "Our DFT code, r²SCAN single point, 2 runs (8 atoms): 11 s (75 k-points) and 17 s (200 k-points) on 4 vCPUs (Intel Xeon).", "Our DFT code, r²SCAN single point with band energies, 3 runs (8 atoms, 5×5×5 k-mesh): from 7 s (bands at 4 k-points) to 17 s (bands at 70 k-points) on 4 vCPUs (AMD EPYC), summing to 32 s.", "Our DFT code, HSE06 single point with band energies (8 atoms, 75 k-points, bands at 3 k-points): 75 s on 16 vCPUs (Intel Xeon).", "Our DFT code, r²SCAN DFPT Γ-point phonons, permittivity and Born charges with their ground state (8 atoms, 200 k-points, further k-points of its own for the field's response): 4.3 min on 4 vCPUs (Intel Xeon 6975P-C).", "pydefect, finite-size charge corrections, 13 runs: 2 to 3 s each on 4 vCPUs, summing to 29 s.", "Its runs, timed or not, include those on the perfect crystal, and the semilocal search for the defect's structures."]}}